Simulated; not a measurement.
{"formula": "Mg8Pt2Cu", "space_group": "Immm", "property": "electric field gradients and quadrupole couplings", "method": {"name": "r²SCAN", "program": "dft", "known_error": "These runs use's own PAW data, which differ from the ground state's."}, "notes": ["The gradients are for atoms at rest. Vzz is the tensor's principal value of largest size. A coupling is the size of eQVzz/h, for the isotope's tabulated quadrupole moment Q (Stone, IAEA, INDC(NDS)-0833, 2021). A site's number counts its element's sites in the structure's order.", "Spin–orbit coupling is left out, which can move the gradients at and beside Pt. In our tests it moved some heavy elements' by next to nothing, and Bi's in Bi₂Se₃ by over half.", "We haven't compared a gradient at Pt with measurement, so the known error doesn't cover it."], "caution": "Some of these results are doubtful; see the notes after them.", "structure": {"cell": {"a": 4.384, "b": 7.42, "c": 12.343}, "sites": [["Mg", "4g", 0, 0.3148, 0], ["Mg", "4i", 0, 0, 0.1425], ["Mg", "8l", 0, 0.2168, 0.3399], ["Pt", "4j", 0.5, 0, 0.3057], ["Cu", "2b", 0, 0.5, 0.5]], "relaxed_in": "r²SCAN", "starting_structure": "a calculated one from the Alexandria database"}, "values": {"sites": {"Mg1": {"Vzz_1e21_V_per_m2": -1.69, "asymmetry": 0.78, "isotope": "25Mg", "quadrupole_coupling_size_MHz": 8.12, "highest_NQR_line_MHz": 2.23}, "Mg2": {"Vzz_1e21_V_per_m2": 1.42, "asymmetry": 0.12, "isotope": "25Mg", "quadrupole_coupling_size_MHz": 6.85, "highest_NQR_line_MHz": 2.05}, "Mg3": {"Vzz_1e21_V_per_m2": 0.92, "asymmetry": 0.08, "isotope": "25Mg", "quadrupole_coupling_size_MHz": 4.41, "highest_NQR_line_MHz": 1.32}, "Pt": {"Vzz_1e21_V_per_m2": -2.31, "asymmetry": 0.05, "Vzz_axis": "along c"}, "Cu": {"Vzz_1e21_V_per_m2": -1.82, "asymmetry": 0.9, "isotope": "63Cu", "quadrupole_coupling_size_MHz": 9.69, "highest_NQR_line_MHz": 5.46}}}, "ground_state": {"method": "r²SCAN", "program": "dft", "energy_above_hull_meV_per_atom": 57, "magnetic_order": "none"}, "notes_on_the_results": {"notes": ["At Pt, a coarser mesh of k-points changes the gradient by 25%.", "By Löwdin's projections in the DFT code, Pt's d orbitals hold 9.53 electrons, and dxy + dx²−y² − (dxz + dyz)/2 − dz² is +0.01, with z along the axis of Vzz. These counts move charge from anions to cations, so they compare only between sites with like neighbours, and to about 0.03 electron. A positive imbalance makes Vzz more positive, but uneven p orbitals, which aren't counted, often outweigh it.", "The gradient at Pt is what is left of large parts that cancel.", "At Mg1, Mg2, Mg3 and Cu, a coarser mesh of k-points may change the gradient by up to a quarter, or by 0.04 × 10²¹ V/m² where it is small.", "Where the asymmetry is near 1, Vzz's sign and axis say little."]}, "run_times": {"this_property": ["r²SCAN single point with electric field gradients (11 atoms, 960 k-points): 56 s on 4 vCPUs (Intel Xeon).", "r²SCAN single point with electric field gradients on a coarser k-mesh as a check (11 atoms, 480 k-points): 28 s on 4 vCPUs (Intel Xeon).", "r²SCAN single point (11 atoms, 480 k-points): 48 s on 4 vCPUs (Intel Xeon).", "Together these used 8.8 vCPU-minutes."]}}